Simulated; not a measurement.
{"formula": "PtS", "space_group": "P4_2/mmc", "property": "the gap's shift by zero-point motion and by warming, and its slope", "method": {"name": "the gap with temperature, starting from the crystal as relaxed in r²SCAN", "program": "VASP 6.6.1; our DFT code; the learned potential PET-OMAD; the learned potential PET-MAD", "settings": {"functional": "r2SCAN"}, "run_in": "r²SCAN", "by_quantity": ["band gap: r²SCAN's gap plus its shift to 300 K, by r²SCAN's harmonic phonons, and in part a learned potential's expansion of a structure that it relaxed and DFT didn't", "slope of the gap with temperature, zero-point shift of the gap: r²SCAN's harmonic phonons, and in part a learned potential's expansion of a structure that it relaxed and DFT didn't"], "in_general": "Second-order perturbation theory (Allen, Heine and Cardona, non-adiabatic) shifts the ground state's band edges by PBEsol's or r²SCAN's harmonic phonons, corrected for long polar waves. Thermal expansion comes from a learned potential, which relaxes the crystal itself, and its effect from the ground state's method. Anharmonicity, spin–orbit coupling and excitons are omitted. PBE's zero-point shifts mostly lie within 25% of measured ones (Miglio and others, 2020), and slopes are usually too gentle. A run that names no functional takes r²SCAN where the tool allows that for the crystal, and otherwise PBEsol. In our tests on 15 crystals, r²SCAN's zero-point shifts were 40% over measured ones at the median. PBEsol's shifts are ABINIT's or Quantum ESPRESSO 7.5's, with our own pseudopotentials. r²SCAN's are VASP's, from displaced supercells. Our scripts join the sums and work out α, the expansion, supercells' force constants and, outside ABINIT, the longest waves."}, "structure": {"cell": {"a": 3.495, "c": 6.112}, "sites": [["Pt", "2c", 0, 0.5, 0], ["S", "2e", 0, 0, 0.25]], "relaxed_in": "r²SCAN", "starting_structure": "a measured one from the Crystallography Open Database"}, "values": {"zero-point_shift_of_the_gap_with_r²SCAN's_phonons_in_meV": -50, "shift_of_the_gap_at_300_K_from_the_static_crystal's_with_r²SCAN's_phonons_in_meV": -115, "change_of_the_gap_with_temperature_near_300_K_with_r²SCAN's_phonons_in_meV/K": -0.304, "change_of_the_gap_with_temperature_near_300_K_at_a_fixed_lattice_with_r²SCAN's_phonons_in_meV/K": -0.195, "zero-point_shift_of_the_gap_at_a_fixed_lattice_with_r²SCAN's_phonons_in_meV": -29, "shift_of_the_gap_at_300_K_at_a_fixed_lattice_with_r²SCAN's_phonons_in_meV": -72, "band_gap_at_300_K_with_r²SCAN's_phonons_in_eV": 0.67, "Fröhlich_coupling_α_of_the_more_strongly_coupled_carrier_with_r²SCAN's_phonons": 0.2}, "notes_on_the_results": {"notes": ["The gap with temperature, by the non-adiabatic theory of Allen, Heine and Cardona in VASP, with r²SCAN's electrons and harmonic phonons in the ground state's own cell. Between the ground state's band edges this calculation has a gap of 0.70 eV.", "At a fixed lattice, zero-point motion moves the valence edge (at M) by +7 meV and the conduction edge (at M) by −22, and so the gap by −29. At 300 K these are +14, −58 and −72 meV.", "For comparison, the long-range field of polar phonons alone would bind a hole by 3 meV (α = 0.16, with ⟨√m⟩² = 1.1 electron masses), and an electron by 3 meV (α = 0.18, with ⟨√m⟩² = 1.1 electron masses). That is Fröhlich's αħω, with ε∞ = 12.8, ε₀ = 13.7 and a mean polar phonon of 16 meV. The Born charges and ε∞ are by perturbation theory in our DFT code, with r²SCAN.", "The phonons' mean energy is 31 meV. The atoms' root mean square displacements along one axis at 0 and 300 K are, in pm: S 4.1 and 7.1; Pt 3.0 and 7.2.", "The thermal expansion is by the quasi-harmonic approximation to first order, in the learned potential PET-OMAD, on a structure that the potential relaxed and DFT didn't. Put on the ground state's own cell, it changes the volume by +0.46% at 0 K and +0.77% at 300 K, by which temperature it has changed a by +0.20% and c by +0.37%. In r²SCAN that moves the gap by −22 and −43 meV, with a slope of −0.109 meV/K near 300 K. A second learned potential, PET-MAD, gives its own expansion, likewise of a structure that it relaxed, by which the gap in r²SCAN moves by −14 and −16 meV, with a slope of −0.028 meV/K. Such potentials' expansions are typically 10 to 20% off measurement, and they often err on which axis expands more.", "In all, the gap lies −50 meV from the static crystal's at 0 K, and −115 meV at 300 K. Near 300 K it changes by −0.304 meV/K: −0.195 by vibrations and −0.109 by expansion. With r²SCAN's static gap of 0.79 eV, that leaves 0.67 eV at 300 K.", "The phonons were calculated in one supercell, of 64 atoms and with one wave vector for its electrons, and interpolated to a mesh of 32×32×18, with a correction for longer polar waves. Halving that mesh moves the shifts at 0 and 300 K by 1 and 0 meV, and the slope by 0.01 meV/K. Spin–orbit coupling is left out, which with Pt can change an edge and its shift."], "on_the_method": {"caveats": ["A second learned potential, PET-MAD, gives its own expansion, likewise of a structure that it relaxed, by which the gap in r²SCAN moves by −14 and −16 meV, with a slope of −0.028 meV/K. Such potentials' expansions are typically 10 to 20% off measurement, and they often err on which axis expands more."]}}, "run_times": {"this_calculation": ["Our DFT code, r²SCAN DFPT permittivity and Born charges with their ground state (4 atoms, 486 k-points, 800-point k-mesh for the field's response in a reduced basis): 3.7 min on 4 vCPUs (Intel Xeon).", "The learned potential PET-OMAD, relaxation, and quasi-harmonic phonons in supercells (4-atom unit cell): 71 s on 4 vCPUs (Intel Xeon).", "Our DFT code, r²SCAN single point, 7 runs (4 atoms, 486 k-points): 4 to 5 s each on 4 vCPUs (Intel Xeon), summing to 32 s.", "Our DFT code, r²SCAN single point with band energies, 10 runs (4 atoms, 294 k-points): from 4 s (bands at 60 k-points) to 6 s (bands at 7 k-points) on 4 vCPUs, summing to 48 s.", "The learned potential PET-MAD, relaxation, and quasi-harmonic phonons in supercells (4-atom unit cell): 70 s on 4 vCPUs (Intel Xeon)."]}}